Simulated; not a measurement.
{"formula": "ScNpS3", "space_group": "Cmcm", "property": "magnetic ground state among collinear orders", "method": {"name": "r²SCAN", "program": "dft", "known_error": "On compounds of Ce, Yb and the actinides in our tests, it told rightly whether a magnet has a net moment or is an antiferromagnet in 29 of 41, and gave moments to 30 of 43 that have no magnetic order."}, "notes": ["The moments are spins alone, and a site's is that within a sphere whose radius is about 0.4 of its atom's shortest bond.", "The values with spin–orbit coupling rest on a further run, with no atom moved and the spins started along c. All the others leave it out. A small change in an actinide's spin doesn't show that the coupling matters little.", "A partly filled 5f shell has several states in r²SCAN, and a calculation can end in one that is up to 0.1 eV per atom above the lowest, with another gap and another ranking of the magnetic orders.", "The moments on neptunium are the spins alone, without the orbital moment, which opposes the spin and is usually as large or larger. The real moments on neptunium, and their order, may be quite different, or they may vanish.", "r²SCAN puts the filled 5f levels of neptunium too high and the empty ones too low, which can close a gap.", "r²SCAN can give a metal moments that are too large, or that the real one lacks, and can choose the wrong order."], "caution": "Some of these results are doubtful; see the notes after them.", "values": {"magnetic_order": "antiferromagnetic", "kind_of_order_is_decided_in_this_method": false, "net_moment_μB_per_formula_unit": 0.0, "site_moments_μB": {"Np": [3.62, -3.62]}, "with_spin_orbit": {"sizes_of_spin_moments_μB": {"Np": 3.46}}, "without_it_on_the_same_k_points": {"sizes_of_spin_moments_μB": {"Np": 3.62}}, "list_of_orders_from_another_structure_or_filling": [{"order": "the ground state's order (spins opposed in none of the Np–Np pairs at 3.78 Å, half at 5.01 Å and none at 6.38 Å)", "energy_meV_per_magnetic_atom": -141}, {"order": "spins opposed in none of the Np–Np pairs at 3.78 Å, half at 5.01 Å and all at 6.38 Å", "energy_meV_per_magnetic_atom": -141}, {"order": "spins opposed in half of the Np–Np pairs at 3.78 Å, 3/4 at 5.01 Å and 3/4 at 6.38 Å", "energy_meV_per_magnetic_atom": -137}, {"order": "spins opposed in all of the Np–Np pairs at 3.78 Å, half at 5.01 Å and half at 6.38 Å", "energy_meV_per_magnetic_atom": -104}, {"order": "parallel spins", "energy_meV_per_magnetic_atom": 0}]}, "structure": {"cell": {"a": 3.791, "b": 12.188, "c": 9.265}, "sites": [["Sc", "4a", 0, 0, 0], ["Np", "4c", 0, 0.2534, 0.25], ["S", "4c", 0, 0.9204, 0.25], ["S", "8f", 0, 0.3601, 0.5597]], "relaxed_in": "r²SCAN", "starting_structure": "a guess, made by putting other elements into another crystal's structure, and relaxing or resizing it with learned potentials"}, "ground_state": {"method": "r²SCAN", "program": "dft", "energy_above_hull_meV_per_atom": 0}, "notes_on_the_results": {"notes": ["By their coarse meshes of k-points, the list's energies can be several meV off.", "The magnetic order is undecided, since the lowest states are too close to rank with confidence. One of them has a net moment of 4.0 μB per formula unit, and the values are for another. Spins are parallel out to 3.79 Å, and opposed in half of the Np–Np pairs at 5.01 Å and in none at 6.38 Å. The spins form (001) layers 4.6 Å apart, two up and two down.", "This is the lowest state found from eight collinear starts. The list's distances and energies, per Np, are from rougher runs with fewer k-points, on the structure to which parallel spins first relaxed. With the two compared states relaxed and with the full k-points, this state lies 0.1 meV per Np below parallel spins. The list leaves out further states, from −2.2 up.", "Parallel spins gain 143 meV per Np by a distortion that changes the crystal's symmetry, to which an opposed order led, and the comparison allows for that. Much of that gain may come from another filling of the f orbitals, and not from the atoms' moves.", "In its magnetic order, a distortion shifts atoms by up to 0.01 Å, which is averaged out in the structure that is given.", "The list is from before parallel spins gained 143 meV per Np, so its differences hold much of that gain, and aren't couplings of the spins.", "The ground state's bands, in r²SCAN, touch or overlap only slightly, and that functional can close a real gap.", "Spin–orbit coupling takes the ground state's density of states at the Fermi level from 0.05 to 0.64 per eV per atom. So large a change may come from a sharp peak, and is then unreliable."]}}